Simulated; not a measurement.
{"reaction": "ZrCl3(iPr-amd) → ZrCl3 + iPr-amd", "what": "Loss of iPr-amd from trichloro(N,N'-diisopropylacetamidinato)zirconium as a radical, in the gas", "ligands": {"iPr-amd": "N,N'-diisopropylacetamidinato"}, "about": "Each species is calculated as one uncharged molecule in vacuum, in its lowest form found, whatever its form in a real solid, liquid or vapour. Molecules are chosen to fill series, and some have never been made.", "series": ["Loss of iPr-amd from MCl3(iPr-amd) as a radical, in the gas", "Loss of X from ZrCl3X as a radical, in the gas"], "method": {"program": "The DFT code, in Gaussian basis sets, with all electrons and scalar relativity (X2C).", "structures": "Shapes, conformers and spins were searched with the learned potential OrbMol-v2. The lowest few of each spin were then relaxed in PBE0-D3(BJ), which also gave the harmonic vibrations. That used x2c-TZVPPall on C and H, and the energies' basis on other atoms.", "energies": "Single points on those structures, each with a search for lower electronic states, in x2c-TZVPPall (quadruple zeta from K on) with added diffuse functions, and with no counterpoise correction. Open shells are unrestricted, and so is a singlet where that lowers it. Each species has the spin that is lowest in ωB97M-V, which is the main method. ωB97M(2) is a double hybrid. Its second-order term can fail badly for a partly filled d shell, above all in the first row.", "CCSD(T)": "On restricted Hartree–Fock orbitals, in x2c-TZVPPall, plus MP2's change on going to x2c-QZVPPall with added diffuse functions. Hf to Hg instead have cc-pwCVTZ-PP and cc-pwCVQZ-PP, with core potentials. The valence is correlated, with any shells just under it, and the rest is frozen. It isn't extrapolated to a complete basis.", "thermal_terms": "An ideal gas at 1 bar, of rigid rotors with PBE0-D3(BJ)'s unscaled harmonic vibrations. The entropy of modes under about 100 cm⁻¹ is damped by Grimme's formula. Only one conformer counts, so entropies and free energies of floppy molecules are rough. All the methods share these terms, and the spin–orbit shift.", "charges_and_bond_orders": "Intrinsic charges and spin populations come from the DFT code's own form of intrinsic atomic orbitals, and bond orders are Wiberg–Mayer indices in similar orbitals.", "spin_orbit_coupling": "Its shift is that of self-consistent two-component PBE0, in a triple-zeta basis with spin–orbit core potentials on heavy atoms. A light degenerate radical has its first-order lowering instead, and a free F, Cl or Br atom has its hydride's shift plus that lowering (an atom's from the DFT code's built-in PBE atom)."}, "check_against_measurements": "This reaction counts as unchecked, as the check had too few cases like it. On 30 measured transition metals' bond enthalpies (nearly all to F, Cl or methyl, and none of them to Zr or Hf), ωB97M-V is off by a mean of 18 kJ/mol (4.8%), and passes the marks that were set beforehand.", "check_of_the_search": "Of 139 random reactions that were searched again, with 2.5 times the effort and other random starts, 0 of 263 species and 2 of 32 saddles came out over 4 kJ/mol lower. The largest fall in a barrier was 41 kJ/mol (13%). The reaction enthalpies moved by a mean of 0.1 kJ/mol (0.04%). That leaves out 1 whose repeat hadn't ended.", "products_less_reactants": {"enthalpy_at_298_K_kJ_per_mol": {"ωB97M-V": 464.7, "PBE0-D3(BJ)": 454.9, "r²SCAN-D4": 442.1, "ωB97M(2)": 472.8, "CCSD(T)": 473.2}, "agreement": "The 5 values agree on its sign. They span 31 kJ/mol, or 7% of ωB97M-V's.", "its_parts_kJ_per_mol": {"ωB97M-V electronic energy": 476.1, "spin–orbit shift": -0.2, "PBE0-D3(BJ) zero-point energy": -11.3, "heating to 298 K": 0.0}, "PBE0-D3(BJ)_entropy_at_298_K_J_per_mol_K": 202, "ωB97M-V_Gibbs_energy_at_1_bar_kJ_per_mol": {"298 K": 405, "500 K": 363, "700 K": 321}, "D3(BJ)_dispersion's_part_of_PBE0's_value_kJ_per_mol": 33.3}, "the_broken_bond_in_PBE0-D3(BJ)": {"ligand": "iPr-amd", "binds": "by 2 of its 2 possible donor atoms", "distances_Å": {"Zr–N": [2.177, 2.193]}, "sum_of_those_bonds'_orders": 1.16, "ligand's_intrinsic_charge_e": -0.2, "ligand's_Bader_charge_e": -0.52, "electronic_energy_to_part_the_unrelaxed_fragments_kJ_per_mol": 544, "their_relaxation_afterwards_kJ_per_mol": {"the rest": -47, "the ligand": -32}}, "ceilings_on_the_rate": {"method": "A rough ceiling, as no path was searched: the equilibrium constant, times the rate at which the two products would rejoin if every collision of hard spheres 5 Å across did so, and at most kT/h. A barrier to rejoining, a change of spin or the need to line up makes the real rate lower, perhaps by powers of ten. It's the forward rate alone, in the high-pressure limit, so a small molecule at a reactor's pressure can be far slower, and a surface far faster. The rates aren't checked against measurements, and an error of 10 kJ/mol changes one 8-fold at 300 °C. The methods share their entropies, whose error can be tenfold too, and isn't in the spread.", "200 °C": {"log10_of_the_rate_per_s": {"ωB97M-V": -31.0, "PBE0-D3(BJ)": -29.9, "r²SCAN-D4": -28.5, "ωB97M(2)": -31.9, "CCSD(T)": -32.0}, "spread_across_methods_in_powers_of_ten": 3.4, "in_ωB97M-V": {"set_by": "the products' parting", "ΔH_kJ_per_mol": 463, "log10_of_the_prefactor_of_exp(−ΔH/RT)_per_s": 20.1}}, "300 °C": {"log10_of_the_rate_per_s": {"ωB97M-V": -22.1, "PBE0-D3(BJ)": -21.2, "r²SCAN-D4": -20.0, "ωB97M(2)": -22.8, "CCSD(T)": -22.9}, "spread_across_methods_in_powers_of_ten": 2.8, "in_ωB97M-V": {"set_by": "the products' parting", "ΔH_kJ_per_mol": 461, "log10_of_the_prefactor_of_exp(−ΔH/RT)_per_s": 20.0}}, "400 °C": {"log10_of_the_rate_per_s": {"ωB97M-V": -15.8, "PBE0-D3(BJ)": -15.1, "r²SCAN-D4": -14.1, "ωB97M(2)": -16.5, "CCSD(T)": -16.5}, "spread_across_methods_in_powers_of_ten": 2.4, "in_ωB97M-V": {"set_by": "the products' parting", "ΔH_kJ_per_mol": 460, "log10_of_the_prefactor_of_exp(−ΔH/RT)_per_s": 19.9}}}, "species": [{"species": "ZrCl3(iPr-amd)", "name": "trichloro(N,N'-diisopropylacetamidinato)zirconium", "formula": "C8H17Cl3N2Zr", "spin": "singlet", "starts_relaxed": {"by the learned potential": 32, "by DFT, until clearly higher": 1}, "in_PBE0-D3(BJ)": {"bonds_to_the_centre": [{"ligand": "Cl", "count": 2, "distances_Å": {"Zr–Cl": 2.379}, "bond_order": 0.91, "relaxed_force_constant_N_per_m": 191, "ligand's_intrinsic_charge_e": -0.4}, {"ligand": "Cl", "count": 1, "distances_Å": {"Zr–Cl": 2.339}, "bond_order": 1.01, "relaxed_force_constant_N_per_m": 224, "ligand's_intrinsic_charge_e": -0.36}, {"ligand": "iPr-amd", "count": 1, "binds": "by 2 of its 2 possible donor atoms", "distances_Å": {"Zr–N": [2.177, 2.193]}, "sum_of_those_bonds'_orders": 1.16, "ligand's_intrinsic_charge_e": -0.2}], "angles_degrees": {"Cl–Zr–Cl": [97, 106, 112], "Cl–Zr–N": [90, 91, 102, 110, 133, 145], "N–Zr–N": [60]}, "centre's_charge_e": {"intrinsic": 1.36, "Bader": 2.45}, "dipole_moment_D": 6.89, "highest_filled_level_eV": -6.87, "orbital_gap_eV": 5.01, "zero_point_energy_kJ_per_mol": 652.6, "entropy_at_298_K_J_per_mol_K": 607, "strongest_harmonic_infrared_bands_[cm⁻¹,km/mol]": [[364, 164], [1272, 123], [1455, 108], [1531, 223], [1564, 338]], "atoms_Å": "Zr 0.000 0.000 0.000; Cl -2.197 -0.735 -0.545; Cl -0.238 1.501 1.778; Cl 0.466 1.114 -2.040; C -1.230 -2.931 2.204; C -0.125 -3.225 1.203; C -0.631 -4.045 0.025; N 0.485 -1.985 0.751; C 1.798 -1.822 0.616; C 2.795 -2.892 0.921; N 2.098 -0.607 0.188; C 3.442 -0.129 -0.080; C 3.876 -0.483 -1.496; C 3.502 1.369 0.163; H -2.033 -2.363 1.734; H -1.650 -3.863 2.587; H -0.847 -2.353 3.046; H 0.642 -3.809 1.724; H -1.399 -3.492 -0.516; H -1.062 -4.986 0.371; H 0.178 -4.275 -0.671; H 3.794 -2.612 0.604; H 2.513 -3.819 0.422; H 2.811 -3.089 1.995; H 4.129 -0.604 0.630; H 3.860 -1.563 -1.658; H 3.202 -0.022 -2.219; H 4.889 -0.124 -1.688; H 2.852 1.897 -0.536; H 3.183 1.611 1.178; H 4.520 1.735 0.022"}}, {"species": "ZrCl3", "name": "zirconium trichloride", "formula": "Cl3Zr", "spin": "doublet", "⟨S²⟩_in_ωB97M-V": 0.751, "starts_relaxed": {"by the learned potential": 16, "by DFT, until clearly higher": 5}, "in_PBE0-D3(BJ)": {"bonds_to_the_centre": [{"ligand": "Cl", "count": 3, "distances_Å": {"Zr–Cl": 2.327}, "bond_order": 1.03, "relaxed_force_constant_N_per_m": 235, "ligand's_intrinsic_charge_e": -0.36}], "angles_degrees": {"Cl–Zr–Cl": [120]}, "centre's_charge_e": {"intrinsic": 1.07, "Bader": 1.92}, "centre's_intrinsic_spin_population": 1.05, "dipole_moment_D": 0.0, "highest_filled_level_eV": -6.25, "orbital_gap_eV": 3.61, "zero_point_energy_kJ_per_mol": 8.6, "entropy_at_298_K_J_per_mol_K": 342, "strongest_harmonic_infrared_bands_[cm⁻¹,km/mol]": [[423, 245]], "atoms_Å": "Zr 0.000 0.000 0.000; Cl 0.529 -2.262 0.126; Cl -2.108 0.664 -0.728; Cl 1.581 1.598 0.600"}}, {"species": "iPr-amd", "name": "the neutral radical of the N,N'-diisopropylacetamidinato ligand", "formula": "C8H17N2", "smiles": "CC([N]C(C)C)=NC(C)C", "spin": "doublet", "⟨S²⟩_in_ωB97M-V": 0.785}], "run_times": ["search over shapes, conformers and spins, with the learned potential OrbMol-v2, 3 runs (4 to 31 atoms): 11 to 234 s each on 4 vCPUs (AMD EPYC).", "PBE0-D3(BJ) relaxations and vibrations, in the DFT code (31 atoms): 548 s on 16 vCPUs (AMD EPYC).", "single points in four functionals, with PBE0's charges and bond orders, in the DFT code (31 atoms): 246 s on 16 vCPUs (AMD EPYC).", "PBE0-D3(BJ) relaxations and vibrations, in the DFT code (4 atoms): 356 s on 4 vCPUs (AMD EPYC).", "single points in four functionals, with PBE0's charges and bond orders, in the DFT code (4 atoms): 59 s on 4 vCPUs (AMD EPYC).", "PBE0-D3(BJ) relaxations and vibrations, in the DFT code (27 atoms): 157 s on 8 vCPUs (AMD EPYC).", "single points in four functionals, with PBE0's charges and bond orders, in the DFT code (27 atoms): 99 s on 8 vCPUs (AMD EPYC).", "PBE0 single points without and with spin–orbit coupling, in the DFT code (31 atoms): 48 s on 16 vCPUs (AMD EPYC).", "CCSD(T) in a triple-zeta basis, and MP2 in a quadruple-zeta one, in the DFT code, 2 runs (27 to 31 atoms): 72 s each on one H200.", "PBE0 single points without and with spin–orbit coupling, in the DFT code (4 atoms): 27 s on 4 vCPUs (AMD EPYC).", "CCSD(T) in a triple-zeta basis, and MP2 in a quadruple-zeta one, in the DFT code (4 atoms): 82 s on 8 vCPUs (AMD EPYC).", "PBE0 single points without and with spin–orbit coupling, in the DFT code (27 atoms): 185 s on 8 vCPUs (AMD EPYC).", "PBE0-D3(BJ) single points of the two unrelaxed fragments, in the DFT code (27 atoms): 14 s on 8 vCPUs (AMD EPYC)."]}